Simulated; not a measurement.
{"material": "amorphous Si₀.₉Dy₀.₁O₁.₁₉N₀.₅₁ on 4H-SiC", "family": "amorphous insulators on GaN and silicon carbide", "design": {"channel": "4H-SiC", "host": "Si", "guest": "Dy", "share": 0.1, "nitrogen": 0.3}, "what": "one cell of amorphous Si₀.₉Dy₀.₁O₁.₁₉N₀.₅₁", "formula": "Dy4N22O51Si39", "method": "Quenched from the melt with the learned potential PET-MAD, which also gave the vibrations, and relaxed with its cell in r²SCAN (our DFT code). The gap with vibrations is from one snapshot, so its difference from the gap at rest is noisy. A gap is at Γ. It passes over one filled level for every 20 anions, and up to as many empty ones that are spread over fewer than ten atoms. The optical permittivity is from r²SCAN in VASP.", "check_against_measurements": {"summary": "Barriers for holes were compared with 18 photoemission values from three groups, mostly of simple oxides on GaN. A change of insulator within one group's values was 0.63 eV off, against 1.03 eV for predicting no change, but among the metal oxides alone it was hardly better than predicting no change. Barriers for electrons failed the same check (1.6 eV off, no better than no change), and oxynitrides, the interface's own dipole and the other properties are unchecked.", "properties": {"barrier for holes": {"bar": "missed, with an error in a change of 0.63 eV, where 0.5 was allowed and predicting no change gives 1.03", "least_change_taken_as_resolved": "0.65 eV"}}, "failed": {"barrier for electrons": "an error in a change of 1.63 eV, against a bar of 0.50 and 1.60 for predicting no change"}}, "known_limit": "Against 12 measured cases on GaN and SiC, ten of this method's conduction edges were within about 0.8 eV, as often high as low. MgO's was about 3 eV too low, and that of an oxide of Al and Ti 1.5 eV too high. So a change in the barrier for electrons between insulators was no better than predicting none. Where our DFT code holds a lanthanide's 4f shell in the core, it uses pslibrary's PAW files with an added f projector. That projector was set by agreement with VASP, so a repeat in VASP isn't wholly independent.", "caveats": ["The learned potential treated Dy as Y. DFT has Dy with its 4f shell in the core, so the edges leave out any 4f levels.", "By our own rule, a cell is partly crystallised if its cations' strongest Bragg peak is over half a perfect crystal's. Glassy ones have 0.15 to 0.4 of it, and some lie between.", "The hybrid's gaps of these glasses can miss those of real films by about 2 eV either way. Silica's is 9.9 eV against a measured 8.9 (Afanas'ev and Stesmans, 2000), and MgO's barriers on GaN are 2.3 eV for holes and 0.1 for electrons, against a measured 1.2 and 2.8 (Supardan and colleagues, 2019)."], "quench_ps": 13.8, "partly_crystallised": false, "density_g_cm3": 3.112, "optical_permittivity_zz": 2.865, "gap_ev": {"r2scan": 4.095, "hse06": 5.06, "dielectric_dependent_pbe0": 6.715, "dielectric_dependent_pbe0_with_vibrations": 6.459}, "cations": {"Dy": {"anions_around": 6.25, "median_bond_angstrom": 2.364}, "Si": {"anions_around": 3.949, "median_bond_angstrom": 1.655}}, "largest_force_left_ev_angstrom": 0.028, "structure_from_learned_potential": {"lattice_angstrom": [[11.567, 0.0, 0.0], [0.0, 11.567, 0.0], [0.0, 0.0, 11.567]], "sites_fractional": [["N", 0.6945, 0.0263, 0.6329], ["Dy", 0.2302, 0.682, 0.7897], ["N", 0.8597, 0.1631, 0.2425], ["N", 0.5294, 0.1793, 0.559], ["Si", 0.077, 0.294, 0.9998], ["O", 0.5636, 0.0593, 0.0323], ["Si", 0.9978, 0.6554, 0.4029], ["Si", 0.903, 0.7999, 0.0842], ["Si", 0.3859, 0.767, 0.9599], ["O", 0.7777, 0.4184, 0.8266], ["O", 0.263, 0.2215, 0.1984], ["Si", 0.8819, 0.5289, 0.2154], ["O", 0.6641, 0.0893, 0.2299], ["Si", 0.6598, 0.0789, 0.7701], ["O", 0.8055, 0.9506, 0.3378], ["Si", 0.6611, 0.3472, 0.7883], ["Si", 0.2139, 0.6663, 0.5251], ["Si", 0.4398, 0.0829, 0.4923], ["N", 0.5551, 0.0195, 0.4196], ["Si", 0.1801, 0.8546, 0.0765], ["N", 0.3463, 0.1607, 0.409], ["N", 0.5757, 0.393, 0.667], ["O", 0.387, 0.2283, 0.7158], ["O", 0.1879, 0.9881, 0.0282], ["O", 0.5053, 0.7869, 0.5172], ["Si", 0.7909, 0.8234, 0.3956], ["O", 0.4347, 0.6567, 0.0322], ["N", 0.272, 0.3847, 0.3429], ["Si", 0.5448, 0.9247, 0.0624], ["N", 0.8235, 0.9349, 0.1056], ["O", 0.6284, 0.6893, 0.1274], ["Si", 0.2642, 0.4337, 0.4817], ["N", 0.4437, 0.692, 0.3109], ["O", 0.1342, 0.6156, 0.6294], ["O", 0.0008, 0.211, 0.0785], ["O", 0.1567, 0.2096, 0.9202], ["O", 0.0604, 0.2986, 0.2839], ["Si", 0.7196, 0.6619, 0.2248], ["Si", 0.3892, 0.0632, 0.737], ["N", 0.1341, 0.7012, 0.4132], ["O", 0.6964, 0.2141, 0.7675], ["Si", 0.2966, 0.1098, 0.2766], ["Si", 0.342, 0.7844, 0.2912], ["N", 0.8574, 0.7993, 0.9404], ["Dy", 0.31, 0.3315, 0.8701], ["Si", 0.0041, 0.8602, 0.6836], ["Si", 0.4754, 0.2938, 0.624], ["O", 0.0631, 0.8994, 0.5687], ["O", 0.4174, 0.8853, 0.0262], ["O", 0.9896, 0.3656, 0.9179], ["N", 0.857, 0.6732, 0.1596], ["Si", 0.1171, 0.4796, 0.6818], ["O", 0.3068, 0.5642, 0.5006], ["O", 0.9345, 0.6125, 0.5185], ["Si", 0.5481, 0.0189, 0.2742], ["Si", 0.1851, 0.3321, 0.2285], ["O", 0.844, 0.6692, 0.7248], ["O", 0.5187, 0.3195, 0.3327], ["O", 0.3909, 0.4185, 0.0058], ["O", 0.288, 0.7651, 0.5991], ["Si", 0.7994, 0.0338, 0.2208], ["Si", 0.9154, 0.4552, 0.8426], ["O", 0.7655, 0.8269, 0.5313], ["Si", 0.9191, 0.7085, 0.8412], ["Si", 0.6129, 0.5249, 0.601], ["N", 0.2391, 0.8238, 0.2051], ["N", 0.3587, 0.1679, 0.9867], ["N", 0.0449, 0.7695, 0.786], ["O", 0.2411, 0.7679, 0.9723], ["O", 0.3221, 0.8714, 0.4097], ["O", 0.7523, 0.5115, 0.5949], ["Si", 0.5459, 0.695, 0.412], ["O", 0.7463, 0.5246, 0.2632], ["Si", 0.5202, 0.379, 0.0193], ["Si", 0.953, 0.2594, 0.2003], ["N", 0.2742, 0.0278, 0.81], ["O", 0.5628, 0.8991, 0.2008], ["O", 0.5221, 0.058, 0.7895], ["O", 0.1562, 0.4034, 0.5642], ["O", 0.636, 0.8603, 0.981], ["Si", 0.2496, 0.0842, 0.9398], ["O", 0.0424, 0.8178, 0.0947], ["Si", 0.6502, 0.1057, 0.5124], ["Dy", 0.1112, 0.8946, 0.377], ["O", 0.6528, 0.82, 0.7392], ["Si", 0.569, 0.6178, 0.0252], ["N", 0.9678, 0.4704, 0.7031], ["Si", 0.5622, 0.7174, 0.7873], ["O", 0.7304, 0.1944, 0.4458], ["O", 0.9838, 0.5511, 0.3087], ["N", 0.6843, 0.7339, 0.3482], ["O", 0.8883, 0.3912, 0.1759], ["Si", 0.4629, 0.1476, 0.0795], ["O", 0.5687, 0.5667, 0.4739], ["O", 0.9327, 0.5817, 0.9063], ["Si", 0.8743, 0.565, 0.6335], ["O", 0.9261, 0.7765, 0.3702], ["O", 0.1507, 0.3772, 0.0936], ["O", 0.8737, 0.9012, 0.7064], ["N", 0.4223, 0.7518, 0.8202], ["Si", 0.3937, 0.2986, 0.3798], ["O", 0.5422, 0.2676, 0.1042], ["N", 0.3888, 0.9915, 0.5985], ["Dy", 0.6954, 0.2808, 0.2855], ["O", 0.387, 0.3587, 0.5216], ["O", 0.7448, 0.0162, 0.8672], ["Si", 0.3843, 0.8551, 0.5405], ["O", 0.1819, 0.0388, 0.298], ["O", 0.5998, 0.4855, 0.0619], ["N", 0.2073, 0.4812, 0.7932], ["Si", 0.7649, 0.9138, 0.963], ["O", 0.5648, 0.6219, 0.686], ["O", 0.6193, 0.6461, 0.8977], ["Si", 0.7419, 0.8885, 0.6533], ["O", 0.5656, 0.3446, 0.8897], ["N", 0.4275, 0.0787, 0.2109]]}, "structure_after_r2scan": {"lattice_angstrom": [[11.463, -0.09, 0.014], [-0.09, 11.448, 0.275], [0.014, 0.275, 11.675]], "sites_fractional": [["N", 0.6966, 0.0296, 0.6286], ["Dy", 0.2279, 0.6793, 0.7939], ["N", 0.8584, 0.1651, 0.2345], ["N", 0.5329, 0.1838, 0.5514], ["Si", 0.0855, 0.2991, 0.9998], ["O", 0.5651, 0.0552, 0.0312], ["Si", 0.0003, 0.6534, 0.4039], ["Si", 0.9016, 0.7987, 0.0833], ["Si", 0.3851, 0.7633, 0.9636], ["O", 0.7716, 0.4158, 0.8319], ["O", 0.2785, 0.2387, 0.1999], ["Si", 0.885, 0.5282, 0.2192], ["O", 0.6638, 0.0898, 0.2244], ["Si", 0.6573, 0.0753, 0.7638], ["O", 0.8063, 0.9488, 0.3313], ["Si", 0.6553, 0.3452, 0.7898], ["Si", 0.2142, 0.6659, 0.5306], ["Si", 0.4408, 0.0869, 0.4887], ["N", 0.5559, 0.0245, 0.4177], ["Si", 0.1794, 0.8515, 0.0769], ["N", 0.3473, 0.1644, 0.404], ["N", 0.5694, 0.3933, 0.6699], ["O", 0.3872, 0.221, 0.7092], ["O", 0.1843, 0.9867, 0.0251], ["O", 0.5056, 0.7904, 0.5152], ["Si", 0.792, 0.8207, 0.395], ["O", 0.4339, 0.649, 0.035], ["N", 0.269, 0.3948, 0.3435], ["Si", 0.5468, 0.9188, 0.0668], ["N", 0.8246, 0.9356, 0.1006], ["O", 0.6224, 0.6785, 0.1368], ["Si", 0.2614, 0.4345, 0.4829], ["N", 0.4376, 0.6932, 0.3165], ["O", 0.1317, 0.6152, 0.6351], ["O", 0.016, 0.2092, 0.0843], ["O", 0.1621, 0.2171, 0.9179], ["O", 0.065, 0.2974, 0.2832], ["Si", 0.7179, 0.6551, 0.2318], ["Si", 0.3854, 0.0609, 0.7325], ["N", 0.1371, 0.7023, 0.4165], ["O", 0.6892, 0.2134, 0.766], ["Si", 0.2989, 0.1159, 0.2738], ["Si", 0.335, 0.785, 0.2959], ["N", 0.8578, 0.7992, 0.9401], ["Dy", 0.324, 0.3313, 0.8634], ["Si", 0.0095, 0.8648, 0.6827], ["Si", 0.4759, 0.2922, 0.618], ["O", 0.0693, 0.9025, 0.566], ["O", 0.4181, 0.8781, 0.0319], ["O", 0.9858, 0.3628, 0.9233], ["N", 0.854, 0.6713, 0.163], ["Si", 0.1153, 0.4753, 0.6862], ["O", 0.3065, 0.5641, 0.5079], ["O", 0.934, 0.6082, 0.5185], ["Si", 0.5485, 0.0168, 0.2738], ["Si", 0.1888, 0.3412, 0.2269], ["O", 0.8471, 0.6721, 0.7242], ["O", 0.5176, 0.3305, 0.3235], ["O", 0.3897, 0.4166, 0.0059], ["O", 0.2893, 0.7634, 0.6027], ["Si", 0.7993, 0.0345, 0.2134], ["Si", 0.9113, 0.4532, 0.8469], ["O", 0.7679, 0.8294, 0.5295], ["Si", 0.9185, 0.7099, 0.8421], ["Si", 0.6077, 0.5296, 0.6081], ["N", 0.2338, 0.8266, 0.2082], ["N", 0.3612, 0.1635, 0.9828], ["N", 0.0475, 0.7725, 0.7883], ["O", 0.2395, 0.764, 0.9774], ["O", 0.3192, 0.8748, 0.4096], ["O", 0.7479, 0.5178, 0.6022], ["Si", 0.5417, 0.6969, 0.4144], ["O", 0.7485, 0.515, 0.2711], ["Si", 0.5193, 0.376, 0.0198], ["Si", 0.9592, 0.2602, 0.1978], ["N", 0.2684, 0.0293, 0.8079], ["O", 0.5655, 0.8964, 0.2051], ["O", 0.5193, 0.0484, 0.7843], ["O", 0.1534, 0.4027, 0.5691], ["O", 0.6364, 0.8557, 0.9857], ["Si", 0.2485, 0.0842, 0.9356], ["O", 0.0415, 0.811, 0.0925], ["Si", 0.6532, 0.1104, 0.5063], ["Dy", 0.1096, 0.8997, 0.3767], ["O", 0.6552, 0.82, 0.7378], ["Si", 0.5698, 0.6138, 0.0294], ["N", 0.9643, 0.4685, 0.7087], ["Si", 0.5613, 0.7181, 0.7909], ["O", 0.7341, 0.2005, 0.4355], ["O", 0.9863, 0.5502, 0.3127], ["N", 0.685, 0.7284, 0.3514], ["O", 0.8948, 0.3947, 0.1734], ["Si", 0.4638, 0.1409, 0.0769], ["O", 0.5607, 0.5685, 0.4822], ["O", 0.9287, 0.5794, 0.908], ["Si", 0.8739, 0.5669, 0.6373], ["O", 0.928, 0.7757, 0.3688], ["O", 0.1531, 0.3867, 0.092], ["O", 0.878, 0.906, 0.7008], ["N", 0.4216, 0.7533, 0.8249], ["Si", 0.3921, 0.307, 0.3729], ["O", 0.5444, 0.2612, 0.1027], ["N", 0.3868, 0.992, 0.596], ["Dy", 0.6947, 0.2851, 0.2728], ["O", 0.3858, 0.3576, 0.5171], ["O", 0.7442, 0.0143, 0.8612], ["Si", 0.384, 0.857, 0.5394], ["O", 0.1785, 0.0481, 0.2899], ["O", 0.6045, 0.4786, 0.0614], ["N", 0.2063, 0.4764, 0.7968], ["Si", 0.7655, 0.9132, 0.9611], ["O", 0.5599, 0.6219, 0.6941], ["O", 0.621, 0.6473, 0.9025], ["Si", 0.7453, 0.8903, 0.6489], ["O", 0.5565, 0.3422, 0.8892], ["N", 0.4255, 0.0732, 0.2097]]}, "run_times": ["r²SCAN and HSE06 on the channel's crystal in our DFT code (8 atoms): 8 s on 16 vCPUs (Intel Xeon).", "melt, quench and vibrations of the glass with PET-MAD, 6 runs (116 atoms): 1,328 to 1,406 s each on 4 vCPUs (Intel Xeon).", "r²SCAN relaxation of the glass in our DFT code, 6 runs (116 atoms): 171 to 316 s each on 16 vCPUs (Intel Xeon).", "levels of the glass in our DFT code, once with HSE06 and twice with dielectric-dependent PBE0, 6 runs (116 atoms): 232 to 389 s each on 16 vCPUs (Intel Xeon).", "melt and quench of the insulator on the channel with PET-MAD, 10 runs (289 atoms): 1,387 to 4,582 s each on 16 vCPUs (AMD EPYC).", "r²SCAN relaxation of the stack in our DFT code, 10 runs (385 atoms): 155 to 353 s each on 16 vCPUs (Intel Xeon)."]}